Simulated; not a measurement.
{"formula": "SrCaMg2Au4", "space_group": "R-3m", "property": "Mössbauer parameters", "of": {"nucleus": "197Au"}, "method": {"name": "r²SCAN", "program": "dft", "known_error": "Those of linear gold(I) were 11 to 38% too small, and those of square-planar gold(III) up to 1.9 mm/s off, most of all where the measured one is near zero."}, "notes": ["Spin–orbit coupling is left out, which can move the gradients at and beside Au. In our tests it moved some heavy elements' by next to nothing, and Bi's in Bi₂Se₃ by over half.", "The line was fitted to shifts from −1.47 to +2.45 mm/s, so one outside that range may be further off."], "values": {"sites": {"Au1": {"isomer_shift_mm_per_s": null, "quadrupole_splitting_mm_per_s": 1.71, "Vzz_1e21_V_per_m2": 16.1, "asymmetry": 0, "Vzz_axis": "along c"}, "Au2": {"isomer_shift_mm_per_s": null, "quadrupole_splitting_mm_per_s": 2.0, "Vzz_1e21_V_per_m2": 18.8, "asymmetry": 0, "Vzz_axis": "along c (towards a neighbouring Ca)"}}}, "structure": {"cell": {"a": 4.66, "c": 30.007}, "sites": [["Sr", "3a", 0, 0, 0], ["Ca", "3b", 0, 0, 0.5], ["Mg", "6c", 0, 0, 0.2451], ["Au", "6c", 0, 0, 0.1085], ["Au", "6c", 0, 0, 0.3993]], "relaxed_in": "r²SCAN", "starting_structure": "a calculated one from the Alexandria database"}, "ground_state": {"method": "r²SCAN", "program": "dft", "energy_above_hull_meV_per_atom": 29, "magnetic_order": "none"}, "notes_on_the_results": {"notes": ["The parameters are for atoms at rest. Velocities are for the γ ray of 77.3 keV. The splitting has the sign of eQVzz, for the ground level's tabulated quadrupole moment Q of +547 mb (Stone, IAEA, INDC(NDS)-0833, 2021). A site's number counts its element's sites in the structure's order.", "At Au1 the isomer shift comes out as +5.46 mm/s.", "At Au2 the isomer shift comes out as +5.59 mm/s.", "By Löwdin's projections in the DFT code, Au1's d orbitals hold 9.78 electrons, and dxy + dx²−y² − (dxz + dyz)/2 − dz² is −0.01, with z along the axis of Vzz; Au2's d orbitals hold 9.77 electrons, and dxy + dx²−y² − (dxz + dyz)/2 − dz² is 0.00, with z along the axis of Vzz. These counts move charge from anions to cations, so they compare only between sites with like neighbours, and to about 0.03 electron. A positive imbalance makes Vzz more positive, but uneven p orbitals, which aren't counted, often outweigh it.", "The isomer shift is against a source in Pt, from the density at the nucleus by a straight line that is fitted to the measured shifts of 12 sites. It misses those by nearly a fifth of their range, so the shift isn't given as a value."]}, "run_times": {"this_property": ["r²SCAN single point with electric field gradients (8 atoms, 2,700 k-points): 78 s on 4 vCPUs (Intel Xeon).", "r²SCAN single point with electric field gradients on a coarser k-mesh as a check (8 atoms, 1,323 k-points): 45 s on 4 vCPUs (Intel Xeon).", "r²SCAN single point (8 atoms, 578 k-points): 26 s on 4 vCPUs (AMD EPYC).", "Together these used 9.9 vCPU-minutes."]}}